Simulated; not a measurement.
{"formula": "RaPb2BrF5", "space_group": "P4/nmm", "property": "spin–orbit splittings at the band edges", "method": {"name": "r²SCAN with spin–orbit coupling", "program": "dft", "known_error": "In our tests on 11 semiconductors with no atom heavier than tellurium, r²SCAN's split-off energies were typically 5% under the measured ones (in Carrier and Wei, arXiv:cond-mat/0403409), while its gaps are usually too narrow, and its spin splittings have had only one test against measurement (Sakano et al., arXiv:1205.3005)."}, "notes": ["The bands, and so the gap, were made self-consistent with spin–orbit coupling, with no atom moved.", "The crystal has an inversion, which with time reversal keeps every level twofold, so no band's spins are split.", "The remaining notes are on the crystal's structure and ground state.", "Nearly all the compounds of Ra from which the hull is built are copies of like elements' compounds, so a missing competing phase is likelier than usual.", "Without spin–orbit coupling, the gap in r²SCAN of a halide of Tl or Pb is typically about 10% too narrow.", "With spin–orbit coupling a gap in r²SCAN is usually too narrow, so it needn't be nearer the real one than the gap without."], "values": {"r²SCAN_gap_without_the_coupling_eV": 3.72, "r²SCAN_gap_with_the_coupling_eV": 3.37, "valence_top_at": "A", "conduction_bottom_at": "Γ", "valence_spin_splitting_meV": 0, "valence_spin_splitting_coefficient_α_eV_Å": 0, "conduction_spin_splitting_meV": 0, "conduction_spin_splitting_coefficient_α_eV_Å": 0}, "structure": {"origin_choice": 2, "cell": {"a": 5.995, "c": 9.881}, "sites": [["Ra", "2a", 0.75, 0.25, 0], ["Pb", "2c", 0.25, 0.25, 0.2779], ["Pb", "2c", 0.25, 0.25, 0.6758], ["Br", "2b", 0.75, 0.25, 0.5], ["F", "2c", 0.25, 0.25, 0.0431], ["F", "8j", 0.0159, 0.0159, 0.8073]], "relaxed_in": "r²SCAN", "starting_structure": "a guess, made by putting other elements into another crystal's structure, with its cell estimated from like compounds, by learned potentials and a fit to DFT's volumes"}, "ground_state": {"method": "r²SCAN", "program": "dft", "energy_above_hull_meV_per_atom": 0, "magnetic_order": "none"}, "notes_on_the_results": {"notes": ["Without the coupling, neither edge is a threefold level that lies clear of the other bands, so no split-off energy is given."]}, "run_times": {"this_property": ["r²SCAN+SOC single point with band energies (18 atoms, 36 k-points, with a search for the band edges over many further k-points): 6.7 min on 16 vCPUs (Intel Xeon)."]}}